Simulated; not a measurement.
{"formula": "K2PdP2", "space_group": "Cmcm", "property": "dielectric response", "method": {"name": "r²SCAN perturbation theory for the field, and r²SCAN+rVV10 finite displacements for the vibrations, at 0 K", "program": "dft", "known_error": "In our tests against measurements, in r²SCAN, electronic permittivities over 5, in transition metals' compounds, were typically 16% too high (12 crystals), and static ones under 20 in those compounds were 13% off (10, mostly measured at room temperature)."}, "notes": ["In our tests on crystals that have gaps under 1.5 eV and no Pb or Bi, the electronic permittivity was up to 40% off.", "The indices and the reflectance, at normal incidence, hold well below the gap and above the vibrations, and the polarisability is by Clausius and Mossotti's relation. A single permittivity is a mean over directions, and the single index and the reflectance follow from the mean electronic permittivity. The principal indices are listed lowest first, and the birefringence is their spread.", "Tensors have x along a and y in the plane of a and b, and a Born tensor is that of the atom at its site's listed position, with a row for each direction of the field. An element's sites are numbered in the structure's order.", "The listed frequencies are harmonic, at Γ and transverse, with each degenerate set given once. Stability away from Γ wasn't calculated."], "caution": "Some of these results are doubtful; see the notes after them.", "values": {"static_permittivity": 10.9, "electronic_permittivity": 6.85, "ionic_permittivity": 4.06, "refractive_index": 2.62, "principal_refractive_indices": [2.228, 2.402, 3.135], "birefringence": 0.907, "reflectance_below_the_gap": 0.2, "electronic_polarisability_Å3_per_formula_unit": 20.3, "static_permittivity_tensor": [[8.78, 0, 0], [0, 9.06, 0], [0, 0, 14.9]], "electronic_permittivity_tensor": [[4.97, 0, 0], [0, 5.77, 0], [0, 0, 9.83]], "born_charges_e": [{"site": "K1", "mean": 1.25, "tensor": [[0.83, 0, 0], [0, 1.65, 0], [0, 0, 1.28]]}, {"site": "K2", "mean": 1.21, "tensor": [[1.57, 0, 0], [0, 0.84, 0], [0, 0, 1.21]]}, {"site": "Pd", "mean": -0.22, "tensor": [[-0.23, 0, 0], [0, -0.16, -0.52], [0, -0.01, -0.29]]}, {"site": "P", "mean": -1.12, "tensor": [[-1.09, 0.53, 0], [1.56, -1.17, 0], [0, 0, -1.1]]}], "infrared_active_frequencies_cm-1": [78, 90, 92, 93, 113, 114, 130, 153, 157, 222, 289, 293, 454], "permittivity_that_each_adds": [0.85, 0.45, 0.13, 0.46, 0.1, 0.64, 0.54, 0.1, 0.41, 0.16, 0.03, 0.07, 0.12], "other_optical_frequencies_cm-1": [66, 67, 91, 99, 104, 119, 133, 141, 221, 228, 243, 250, 287, 503], "highest_polar_longitudinal_frequency_cm-1": 468}, "structure": {"cell": {"a": 6.281, "b": 14.015, "c": 5.838}, "sites": [["K", "4c", 0, 0.2098, 0.25], ["K", "4c", 0, 0.5797, 0.25], ["Pd", "4a", 0, 0, 0], ["P", "8g", 0.1726, 0.8876, 0.25]], "relaxed_in": "r²SCAN+rVV10", "starting_structure": "a calculated one from the Materials Project"}, "ground_state": {"method": "r²SCAN+rVV10", "program": "dft", "energy_above_hull_meV_per_atom": 0, "magnetic_order": "none"}, "notes_on_the_results": {"notes": ["The least direct gap is only 1.16 eV in r²SCAN+rVV10, whose gaps are usually too narrow, so the electronic permittivity and the figures that grow with it may be too large. In our tests r²SCAN's ε∞ was 7% above measurement in GaAs, but 29% in Cu₂O, whose band edge has d states.", "Of the 4.06 that the ions add to the mean permittivity, 0.85 comes from the vibration at 78 cm⁻¹ (kinetic energy 88% K), 0.64 from that at 114 cm⁻¹ (78% K and 18% Pd) and 0.54 from that at 130 cm⁻¹ (65% K and 35% P). The polar vibrations' mean frequency, weighted by what each adds and taken over inverse squares, is 104 cm⁻¹.", "The lowest optical vibration's kinetic energy is 90% Pd, and the highest one's 100% P.", "The structure's symmetry forbids piezoelectricity.", "The remaining notes are on the crystal's structure and ground state.", "At its size, the gap in r²SCAN+rVV10 is typically 20 to 40% too narrow, by our tests, and can be under half the real one."]}, "run_times": {"this_property": ["r²SCAN+rVV10 finite-difference Γ-point phonons with their ground state (10 atoms, 96 k-points): 36 s on 16 vCPUs (AMD EPYC).", "r²SCAN DFPT permittivity and Born charges with their ground state (10 atoms, 96 k-points, 252-point k-mesh for the density and further k-points of its own for the field's response): 37 s on 16 vCPUs (AMD EPYC).", "Together these used 19 vCPU-minutes."]}}